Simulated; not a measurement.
{"what": "One Ar atom of 50 eV hits bare W(110), along the normal, as an ion from a plasma would", "aimed_at": "point 2 of an evenly scattered sequence", "series": "Other records change one of the energy, the projectile, the angle, the aim and the surface.", "method": "Born–Oppenheimer dynamics on r²SCAN forces from plane-wave PAW DFT in VASP, at a cutoff of 400 eV, with the PAW files W_sv_GW and Ar_GW, the Γ point, Gaussian smearing of 0.2 eV and no dipole correction. Our script moved the atoms by velocity Verlet, with a varying time step. The slab was relaxed in r²SCAN, to forces of 0.03 eV/Å, and starts at rest, with no thermal or zero-point motion. The Ar arrives as a neutral atom with 50 eV far from the surface, and stands for an ion that has been neutralised on its way in. The atoms at the slab's back are on weak springs, with friction and a mass of at least 16 daltons, so that they take up the shock as a deep solid would. Atoms over 5.4 Å to the side of the first contact have a weaker friction, which takes up what would have spread sideways, unless the projectile has touched them or they're off their sites. Spin-polarised states are tried as atoms come loose, but only for H and for those with two or more unpaired electrons when free, and not always for fast ones, which can be taken out from 1 Å beyond a bond's length. If a trial's state is lower, and the atom or group that gains the moment is loose, that gets the difference back as motion, having been pulled back by too high a state. Otherwise the difference is lost. Whatever comes clear of the slab is taken out of the cell, and its energy is corrected for the rest of its way by calculating it and the slab apart. The run ends 60 fs after the last atom had 1 eV or was on its way out, or at a limit of time or steps. It goes on for up to 510 fs after the hardest collision while a halogen, or a projectile heavier than He, is driven in and most of the energy is potential, since it may then rebound. If a bond has changed, an atom other than H is over 2 Å from its place, or the slab has gained or lost an atom, it's then relaxed with its back held, which is a sudden quench.", "surface": "The slab was cut from the bulk crystal, with 5 atomic layers. The lowest 2 are held at the bulk's places. For this impact it was repeated sideways, to 2.17 times the area. The cell is W₁₃₀, over 184 Å², and 8.9 Å thick. Here only 26 atoms count as its back, and the rest are free.", "known_errors": "This is one trajectory, and no yield or mean. The first collision changes smoothly with the aim and the energy, but what leaves and what damage stays can change wholly with a shift of a few tenths of an Å, as a real surface's vibrations would bring. The surface is undamaged, where one under a plasma is soon disordered. The electrons stay in their ground state, so an ion's neutralisation energy and any heating of the electrons are left out. Along the part of its path that lies no more than 1 Å outside the slab, Lindhard and Scharff's formula puts the projectile's loss to them at 3.2 eV (6% of its energy), which is only a rough guide for so slow an atom. The usual cells' sizes and frictions were tested with the learned potential NEP89 and a ZBL repulsion, on 780 impacts of Ar at 25 to 75 eV on 13 surfaces, against cells of about 800 to 1,500 atoms, which for the amorphous ones were wider but no deeper. The projectile's fate was the same in 97%, and the energy that it kept differed by a mean 0.4% of the impact's. Where either cell lost an atom off its top, both lost as many in about 70%. The counts of broken bonds differed by 28% of their mean. In r²SCAN this method passed our check against measured scattering and trapping of noble gases on Pt and W, which doesn't test damage or sputtering. For Xe of 4 to 14 eV on Pt(111), the 89 of 96 trajectories that left at the measured angles lost a mean 47% of their energy, against 53% measured at 800 K (Rettner, Barker and Bethune, Phys. Rev. Lett. 67, 2183 (1991), read off a later replot). Their mean error was 11% of the loss, and 34% of its larger changes, of which 94% had the right sign. That met the mark that we had set beforehand. Of He atoms of 8, 15 and 25 eV on W(100), in a narrower cell of 64 atoms with the c(2×2) reconstruction, 0 of 32, 4 of 32, 9 of 32 weren't reflected, which a thin slab and a short run overstate, against 1%, 6%, 20% measured (van Gorkum and Kornelsen, Radiat. Eff. 52, 25 (1980)). That met the mark that we had set beforehand.", "depths": "Depths count down from the host's top, which is the highest atom of its own elements in the slab at rest, outside any loose molecule, and are negative above that. Bonds are judged by distance.", "first_atoms_near_the_line_of_flight_in_r²SCAN": [{"atom": "W", "depth_Å": 0.0, "off_the_line_by_Å": 1.57, "bonded_to": "10 W", "its_shortest_bond_Å": 2.67, "Bader_charge_e": -0.06}, {"atom": "W", "depth_Å": 0.0, "off_the_line_by_Å": 1.69, "bonded_to": "10 W", "its_shortest_bond_Å": 2.67, "Bader_charge_e": -0.06}, {"atom": "W", "depth_Å": 0.0, "off_the_line_by_Å": 1.74, "bonded_to": "10 W", "its_shortest_bond_Å": 2.67, "Bader_charge_e": -0.06}, {"atom": "W", "depth_Å": 2.15, "off_the_line_by_Å": 0.66, "bonded_to": "14 W", "its_shortest_bond_Å": 2.67, "Bader_charge_e": 0.05}], "outcome_in_r²SCAN": "The Ar is reflected, and keeps 13.42 eV (26.8% of its energy). Nothing else leaves within 691 fs. No bond is left broken or new.", "the_trajectory_in_r²SCAN": {"fs": 691, "steps": 180, "the_projectile's_greatest_depth_Å": 0.81, "its_closest_approaches_Å": {"W": 1.47}, "what_came_clear": [{"what": "Ar", "through": "the top", "clear_after_fs": 110, "kinetic_energy_far_away_eV": 13.42, "degrees_from_the_normal": 7, "turned_by_degrees": 173, "cost_of_the_rest_of_its_way_when_taken_out_eV": 0.03}], "greatest_kinetic_energy_of_one_of_the_slab's_atoms_eV": {"W": {"in_the_trajectory": 14.3, "from_a_head-on_collision_of_two_free_atoms": 29.33}}, "where_the_energy_is_at_the_end_eV": {"the_motion_of_all_that_left": 13.42, "the_motion_of_all_that_stayed": 7.87, "potential_energy": 9.62, "taken_up_by_friction": 19.39, "lost_by_the_total's_error": -0.3}, "some_steps": {"columns": ["fs", "the projectile's depth, Å", "its kinetic energy, eV", "its nearest atom, Å", "the slab's kinetic energy, eV", "the potential energy, eV"], "rows": [[0.8, -3.97, 50.01, "W 4.27", 0.0, -0.03], [5.0, -3.32, 49.93, "W 3.67", 0.0, 0.05], [9.2, -2.67, 49.49, "W 3.10", 0.0, 0.48], [13.4, -2.02, 48.14, "W 2.56", 0.0, 1.82], [17.7, -1.37, 44.27, "W 2.09", 0.02, 5.65], [22.4, -0.73, 32.38, "W 1.76", 0.41, 17.18], [28.2, -0.11, 20.63, "W 1.72", 3.64, 25.73], [34.9, 0.51, 15.54, "W 1.71", 9.85, 24.41], [39.4, 0.79, 1.51, "W 1.47", 15.24, 33.4], [49.1, 0.44, 8.86, "W 2.12", 27.36, 13.92], [67.7, -0.82, 11.98, "W 2.37", 19.04, 19.17], [92.3, -2.76, 13.45, "W 3.61", 16.11, 20.55], [108.4, -4.05, 13.45, "W 4.63", 13.72, 22.81], [153.0, null, null, null, 6.87, 28.09], [655.4, null, null, null, 7.25, 11.52]]}}, "the_hardest_collision": {"about": "The step with the greatest force on the projectile, before anything had left. Its potential energy counts from the slab at rest and the projectile far away, and is a single point in each method on r²SCAN's structures. ", "fs": 39.4, "depth_Å": 0.79, "nearest_atom": "W", "distance_Å": 1.47, "r²SCAN_force_eV_per_Å": 81.1, "the_projectile's_kinetic_energy_eV": 1.51, "potential_energy_eV": {"r²SCAN": 33.4, "r²SCAN+rVV10": 33.12, "PBEsol": 31.74, "RPBE": 34.61}, "the_methods'_spread": "2.87 eV, which is 6% of the impact's energy"}, "tests": [{"test": "The whole impact again in PBEsol, on the slab relaxed in that at the same lattice", "outcome": "The Ar is reflected, and keeps 13.29 eV (26.6% of its energy). Nothing else leaves within 702 fs. No bond is left broken or new.", "the_projectile's_greatest_depth_Å": 0.81, "the_fastest_recoil_eV": 15.38}, {"test": "The whole impact again in RPBE, on the slab relaxed in that at the same lattice", "outcome": "The Ar is reflected, and keeps 13.72 eV (27.4% of its energy). Nothing else leaves within 700 fs. No bond is left broken or new.", "the_projectile's_greatest_depth_Å": 0.84, "the_fastest_recoil_eV": 14.03}], "starting_structure": {"about": "36 atoms at and beneath the first contact, relaxed in r²SCAN. All places are in Cartesian Å, with x and y from the aim, and z from the host's top. The line of flight crosses x = y = 0 at z = 2.00.", "cell": [[8.579, -10.784, 0.0], [13.821, 4.044, 0.0], [0.0, 0.0, 22.9]], "atoms": ["W -0.70 1.41 0.00", "W 1.68 0.06 0.00", "W -1.18 -1.29 0.00", "W 1.21 -2.63 0.00", "W 2.16 2.76 0.00", "W -3.56 0.06 0.00", "W -0.22 4.11 0.00", "W -3.08 2.76 0.00", "W 4.07 -1.29 0.00", "W -1.65 -3.98 0.00", "W 4.54 1.41 0.00", "W -4.03 -2.63 0.00", "W 3.59 -3.98 0.00", "W 0.73 -5.33 0.00", "W 0.25 -0.61 -2.15", "W 0.73 2.08 -2.15", "W -2.13 0.74 -2.15", "W 3.11 0.74 -2.15", "W -2.61 -1.96 -2.15", "W 2.64 -1.96 -2.15", "W -0.22 -3.31 -2.15", "W -1.65 3.43 -2.15", "W 1.21 4.78 -2.15", "W 3.59 3.43 -2.15", "W -4.51 2.08 -2.15", "W -4.99 -0.61 -2.15", "W 2.16 -4.66 -2.15", "W 5.50 -0.61 -2.15", "W -3.08 -4.66 -2.15", "W -0.70 1.41 -4.40", "W 1.68 0.06 -4.40", "W -1.18 -1.29 -4.40", "W 1.21 -2.63 -4.40", "W 2.16 2.76 -4.40", "W -3.56 0.06 -4.40", "W -0.22 4.11 -4.40"]}, "run_times": ["r²SCAN relaxation in VASP, 2 runs (130 atoms): 6,508 to 8,967 s each on 32 vCPUs (AMD EPYC).", "single points of a free atom or molecule in VASP, in several spin states (r²SCAN) (1 atoms): 32 s on 16 vCPUs (AMD EPYC).", "a leg of a r²SCAN trajectory in VASP, 4 runs (131 atoms): 6,084 to 12,388 s each on 32 vCPUs (AMD EPYC).", "single points in VASP (r²SCAN, r²SCAN+rVV10, PBEsol, RPBE), 2 runs (130 to 131 atoms): 1,585 to 1,658 s each on 32 vCPUs (AMD EPYC, Intel Xeon).", "single points of a free atom or molecule in VASP, in several spin states (r²SCAN, r²SCAN+rVV10, PBEsol, RPBE) (1 atoms): 54 s on 16 vCPUs (AMD EPYC).", "r²SCAN single point in VASP, with Bader's charges by critic2 (130 atoms): 938 s on 32 vCPUs (AMD EPYC).", "a relaxation in VASP, with no result: 1,906 s on 32 vCPUs (Intel Xeon).", "PBEsol relaxation in VASP (130 atoms): 4,685 s on 32 vCPUs (AMD EPYC).", "single points of a free atom or molecule in VASP, in several spin states (PBEsol) (1 atoms): 13 s on 16 vCPUs (AMD EPYC).", "a leg of a PBEsol trajectory in VASP, 4 runs (131 atoms): 5,376 to 12,298 s each on 32 vCPUs (AMD EPYC, Intel Xeon).", "RPBE relaxation in VASP (130 atoms): 5,555 s on 32 vCPUs (AMD EPYC).", "single points of a free atom or molecule in VASP, in several spin states (RPBE) (1 atoms): 24 s on 16 vCPUs (AMD EPYC).", "a leg of a RPBE trajectory in VASP, 3 runs (131 atoms): 11,182 to 12,191 s each on 32 vCPUs (AMD EPYC, Intel Xeon)."]}